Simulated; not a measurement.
{"property": "binding of a point defect to a dislocation", "host": "SiC", "host_structure": "4H", "dislocation": "basal 90° Shockley partial", "burgers_vector": "1/3⟨1-100⟩, 1.78 Å long", "line": "⟨11-20⟩", "glide_plane": "(0001)", "core": "Si core", "form": "glide set, with the double-period reconstruction", "defect": "Cl in place of C", "series": ["Substitutes for C, and its vacancy, at the basal 90° Shockley partial (Si core; double period) in 4H-SiC, by defect", "Cl in place of C at the dislocations of 4H-SiC, by dislocation"], "definition": "The defect's energy in the perfect crystal less that at its best place found at the core, each over the same cell without it, so that a positive value means attraction. The defect is defined by the atoms added and removed, and may take any shape. The main value has the Fermi level at the middle of each method's own gap, and on each side the charge that HSE06 makes stable there, among those found. The cores' own bands keep their filling.", "cell": "A periodic cell of 896 atoms, 12.3 Å long along the line, has two straight dislocations of opposite sign, joined by a ribbon of single Shockley stacking fault. Each lies 19 Å from the nearest other, and the cell was strained to cancel its mean stress, except along the line. The two cores are chemically unlike. One dislocation takes the defect.", "method": "Plane-wave PAW DFT in our DFT code, at 0 K, with no vibrations or spin–orbit coupling. Every run has a cutoff of 330 eV (the middle of its fade, and below the program's default for many elements) and Gaussian smearing of 0.01 eV. r²SCAN relaxed the structures, at its own lattice. The values in HSE06 and a dielectric-dependent r²SCAN hybrid (15.1% exact exchange, which is 1/ε∞ in r²SCAN) are single points on those. Each supercell's energy follows our DFT code's search for lower electronic states, magnetic ones included. The reference is a perfect supercell of 896 atoms with the same length along the line. Forces are under 0.02 eV/Å, at the k-point (¼, ¼, ¼). Charged cells have Kumagai and Oba's correction, with r²SCAN's static permittivity (a mean of 10.0), and the two cells are aligned by the potential at the atoms farthest from the cores. A charge counts only where our own test finds its carriers bound to the defect, and not spread through the cell or along a core. A carrier that only a hybrid's own relaxation would trap is missed.", "search": "At the core the learned potential PET-MAD made 64 relaxations, from unlike sites and from random leaps. At each charge of the main search another learned potential relaxed 44 starts. DFT relaxed 27 structures: the lowest of those and some sites picked for their strain or bonding, and at other charges its own lowest and some with a bond opened. The perfect crystal was searched likewise, with 11 in DFT.", "known_errors": "This kind of calculation missed its small check against measurements. In Si, r²SCAN binds neutral O 44% and neutral B 90% more strongly than measured, and neutral Au 53% more weakly, though measurements average over sites. A weaker check of sites, mostly against images of nitride alloys, passed with 9 of 10: in eight cases in GaN, AlN and diamond (four from one experiment) r²SCAN puts the solute on the observed side of the core, as its size alone would, and in GaN it picks the dislocation that gathers more Al, but not the one that gathers more Mg. Binding energies in other hosts, and the charge levels, are unchecked. In 15 repeats, a cell with 1.8 times the atoms changed r²SCAN's binding by 0.025 eV (3%) on average, and by up to 0.08 eV (20%) for a charged dopant in GaAs. In 5, a longer line changed it by 0.016 eV (1%) on average. In 29 random cases, two searches from different seeds, one twice as wide and neither with exchanges of atoms, gave main values within 0.05 eV in 25. For a vacancy and an interstitial in SiC they differed by 0.6 and 0.7 eV (19 and 66%). In 6 cases the energy at some charge differed by over 0.1 eV, so the other charges and the levels are less sure. On 67 bindings in 14 semiconductors, r²SCAN in VASP differed by 0.024 eV (2%) on average, and at most by 0.18 eV (43%), for Cu in InP. That leaves out five in which VASP ended in another spin state, and those in which it gave no value. In 58 tests of r²SCAN, PBEsol and RPBE on small cells, these settings gave forces within 0.5% of those at 600 eV with the default cores.", "charge": {"at_the_core": 3, "in_the_perfect_crystal": 3}, "binding_energy_eV": {"r²SCAN": 1.51, "HSE06": 1.45, "dielectric-dependent r²SCAN hybrid": 1.54}, "agreement": "All find attraction. They span 0.09 eV, or 6% of their mean size.", "by_charge": {"+3": {"r²SCAN at the core": "4 Si at 2.30–2.58 Å, 0.0 μB", "r²SCAN in the perfect crystal": "4 Si at 2.28–2.41 Å, 0.0 μB", "binding_eV": {"r²SCAN": 1.51, "HSE06": 1.45}}, "+2": {"r²SCAN at the core": "4 Si at 2.27–2.74 Å, 1.0 μB", "r²SCAN in the perfect crystal": "4 Si at 2.26–2.51 Å, 1.0 μB", "binding_eV": {"r²SCAN": 1.53, "HSE06": 1.51}}, "+1": {"r²SCAN at the core": "3 Si at 2.11–2.60 Å, 0.0 μB", "r²SCAN in the perfect crystal": "4 Si at 2.25–2.62 Å, 0.0 μB", "binding_eV": {"r²SCAN": 1.6, "HSE06": 1.78}}, "0": {"r²SCAN at the core": "3 Si at 2.22–2.51 Å, 1.0 μB", "r²SCAN in the perfect crystal": "4 Si at 2.20–2.61 Å, 1.0 μB", "binding_eV": {"r²SCAN": 1.7, "HSE06": 1.76}}, "−1": {"r²SCAN at the core": "3 Si at 2.19–2.66 Å, 0.0 μB", "r²SCAN in the perfect crystal": "4 Si at 2.18–2.65 Å, 0.0 μB", "binding_eV": {"r²SCAN": 1.85, "HSE06": 1.92}}, "−3": {"r²SCAN at the core": "leaves electrons in a band", "r²SCAN in the perfect crystal": "not calculated"}}, "charge_levels": {"about": "Transitions between the charges that count, in eV above the perfect crystal's valence edge, so with no shallow, hydrogen-like ones. HSE06 has only the charges that r²SCAN makes stable in or near its gap, at the core or in the crystal. The core's are given only within the window in which the clean core stays neutral, as judged by the clean array's bands and by opening a bond to trap two carriers.", "r²SCAN": {"crystal's_gap": 2.61, "in_the_perfect_crystal": {"+3/+2": 1.36, "+2/+1": 1.81, "+1/0": 2.05, "0/−1": 2.45}, "window": [0.48, 2.4], "at_the_core": {"+3/+2": 1.34, "+2/+1": 1.74, "+1/0": 1.96, "0/−1": 2.3}, "binding_eV_with_the_Fermi_level_at_the_window's_ends": [1.51, 1.8]}, "HSE06": {"crystal's_gap": 3.14, "in_the_perfect_crystal": {"+3/+2": 1.85, "+2/+1": 2.23, "+1/0": 2.52, "0/−1": 2.86}, "window": [0.6, 2.91], "at_the_core": {"+3/+2": 1.79, "+2/+1": 1.95, "+1/0": 2.54, "0/−1": 2.7}, "binding_eV_with_the_Fermi_level_at_the_window's_ends": [1.45, 1.92]}}, "by_place": {"about": "r²SCAN's binding at each unlike place that it relaxed, with the charge +1 there and in the perfect crystal. The crystal has hexagonal and cubic sites, and the reference is the lower, so a place of the other sort includes their difference.", "columns": ["x from the core's middle (Å)", "y", "the clean site's volume (% over the crystal's)", "nearest atoms", "binding (eV)"], "rows": [[0.4, -0.6, 2.7, "3 Si at 2.11–2.60 Å", 1.6], [1.9, -2.6, 4.0, "3 Si at 2.25–2.30 Å", 1.59], [1.8, -2.4, 13.0, "3 Si at 2.26–2.49 Å", 1.47], [0.7, 0.1, 2.7, "4 Si at 2.10–2.46 Å", 1.4], [-0.9, -2.7, 8.6, "4 Si at 2.19–2.72 Å", 1.23], [2.0, -2.7, 4.0, "4 Si at 2.28–2.64 Å", 0.72], [-5.3, -10.3, 0.0, "4 Si at 2.26–2.62 Å", 0.13, "between the dislocations"], [2.7, 2.5, -4.5, "4 Si at 2.23–2.46 Å", 0.04]]}, "structures_in_r²SCAN": {"about": "Of the main states. Atoms are given in Å from the guest, with z along the line, and at the core y normal to (0001). The crystal's nearest neighbours are 1.89 Å apart. A Löwdin charge depends on its basis, and suits only a comparison of the two places.", "clean_core": {"period_ang": 6.16, "in_6.16_ang_of_line": {"rings_of_3_4_5_or_7_atoms": {"5": 4, "7": 8}, "atoms_without_their_four_usual_neighbours": {"Si bonded to 3 C and 1 Si": 4}}, "shortest_and_longest_bonds_ang": {"Si–C": [1.83, 2.04], "Si–Si": [2.33, 2.33]}, "least_and_greatest_bond_angle_deg": [94, 134]}, "at_the_core": {"ang_from_the_core's_middle": 3.1, "side": "away from the extra half-plane (stretched)", "clean_site's_Voronoi_volume_percent_over_the_crystal's": 13.0, "clean_site's_neighbours": {"Si": 4}, "electron's_potential_energy_at_the_clean_site_over_the_far_atoms'_eV": -0.56, "nearest_atoms": "4 Si at 2.30–2.58 Å", "ang_off_its_site": 0.04, "host_atoms_that_moved_over_0.3_bonds": 0, "Lowdin_charge_e": 0.03, "moment_added_to_the_cell_muB": 0.0, "charge_correction_eV": 0.62, "atoms": ["Cl 0.00 0.00 0.00", "Si 1.27 0.58 1.82", "Si 1.33 0.58 -1.85", "Si 0.01 -2.44 0.01", "Si -2.50 0.64 0.09", "C 0.14 -0.17 -3.07", "C 0.14 -0.17 3.10", "C 1.35 2.39 1.51", "Si 0.64 3.12 -0.12", "C -2.81 -0.10 -1.54", "C -1.81 -2.68 0.03", "C 1.51 2.37 -1.61", "C 0.95 -2.74 -1.53", "C -2.81 -0.11 1.68", "C 0.95 -2.74 1.56", "C 2.89 -0.21 1.55", "C 2.92 -0.23 -1.53"]}, "in_the_perfect_crystal": {"nearest_atoms": "4 Si at 2.28–2.41 Å", "ang_off_its_site": 0.06, "host_atoms_that_moved_over_0.3_bonds": 1, "Lowdin_charge_e": 0.12, "moment_added_to_the_cell_muB": 0.0, "charge_correction_eV": 0.63, "atoms": ["Cl 0.00 0.00 0.00", "Si -1.07 0.82 1.84", "Si -1.07 0.82 -1.84", "Si 2.14 0.82 0.00", "Si 0.00 -2.41 0.00", "C 0.91 -2.49 1.57", "C 0.91 -2.49 -1.57", "C -1.82 -2.49 0.00", "C 0.00 0.06 3.10", "C 0.00 0.06 -3.10", "C 2.69 0.06 1.56", "C 2.69 0.06 -1.56", "C -2.69 0.06 1.55", "C -2.69 0.06 -1.55", "C -0.90 2.61 1.56", "C 1.80 2.61 0.00", "C -0.90 2.61 -1.56", "Si 0.00 3.21 0.00"]}}, "run_times": ["r²SCAN relaxation of the host alone in the dipole's cell, with a search for lower electronic states, in our DFT code (896 atoms): 516 s on 32 vCPUs (AMD EPYC).", "a search of a defect's sites and shapes, with the learned potential PET-MAD, 2 runs (896 atoms): 174 to 265 s each on 16 vCPUs (AMD EPYC).", "r²SCAN relaxation of the defect in the dipole's cell, with a search for lower electronic states, in our DFT code, 27 runs (896 atoms): 32 to 153 s each on one H100.", "relaxations with a learned potential, and not DFT, 12 runs (896 atoms): 7 to 18 s each on one shared H100.", "r²SCAN relaxation of the host after the guest has left, in the dipole's cell, with a search for lower electronic states, in our DFT code, 7 runs (896 atoms): 32 to 42 s each on one H100.", "HSE06 single point of the defect in the dipole's cell, with a search for lower electronic states, in our DFT code, 5 runs (896 atoms): 61 to 64 s each on one H100.", "HSE06 single point of the host alone in the dipole's cell, with a search for lower electronic states, in our DFT code (896 atoms): 58 s on one H200.", "r²SCAN relaxation of carriers that the clean core traps, in the dipole's cell, with a search for lower electronic states, in our DFT code, 2 runs (896 atoms): 600 to 648 s each on 32 vCPUs (AMD EPYC).", "HSE06 single point of carriers that the clean core traps, in the dipole's cell, with a search for lower electronic states, in our DFT code (896 atoms): 62 s on one H200.", "dielectric-dependent r²SCAN hybrid single point of the defect in the dipole's cell, with a search for lower electronic states, in our DFT code (896 atoms): 85 s on one H100.", "dielectric-dependent r²SCAN hybrid single point of the host alone in the dipole's cell, with a search for lower electronic states, in our DFT code (896 atoms): 86 s on one H100.", "r²SCAN relaxation of the host alone in the perfect supercell, with a search for lower electronic states, in our DFT code (896 atoms): 455 s on 32 vCPUs (AMD EPYC).", "r²SCAN relaxation of the defect in the perfect supercell, with a search for lower electronic states, in our DFT code, 11 runs (896 atoms): 32 to 108 s each on one H100.", "HSE06 single point of the defect in the perfect supercell, with a search for lower electronic states, in our DFT code, 5 runs (896 atoms): 61 to 64 s each on one H100.", "HSE06 single point of the host alone in the perfect supercell, with a search for lower electronic states, in our DFT code (896 atoms): 61 s on one H200.", "dielectric-dependent r²SCAN hybrid single point of the defect in the perfect supercell, with a search for lower electronic states, in our DFT code (896 atoms): 84 s on one H100.", "dielectric-dependent r²SCAN hybrid single point of the host alone in the perfect supercell, with a search for lower electronic states, in our DFT code (896 atoms): 88 s on one H100."]}